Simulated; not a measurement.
{"formula": "Sr2Pt2Ge", "space_group": "C2/c", "property": "optical response and colour of a metal", "method": {"name": "r²SCAN", "program": "dft", "known_error": "In our tests on 21 metals, its reflectance near 633 nm missed the measured one by 4 percentage points in the median, but by 19 to 28 in copper, TiN and AuAl₂, and in an earlier test by 38 in VN."}, "notes": ["The spectrum is that of independent particles, without local fields or spin–orbit coupling. The free electrons' damping isn't calculated, but taken as 0.1 eV. The transitions between bands are smeared by 0.1 eV, and their lifetimes, which would smooth peaks and dips, are left out.", "A reflectance is a flat surface's at normal incidence, and the colour is that of its mirror reflection in daylight. They and ε are means over polarisations. The film is free-standing and has that mean ε, and the sunlight is AM1.5G. The sphere is far smaller than the wavelength, and a value for a range is a mean over photon energy.", "The lowest plasmon is taken as the first energy at which ε₁ rises through zero with an ε₂ under 2, or under 5 if that zero is sharp. The strongest peak of energy loss can lie far higher. Over 8 eV ε₁ often grazes zero, so the plasmon can be many eV wide, and another zero could have counted. Its energy hasn't been tested against measurement."], "caution": "The crystal's structure or ground state is in some doubt; see the notes after the results.", "structure": {"cell": {"a": 9.858, "b": 5.913, "c": 8.208, "beta": 101.79}, "sites": [["Sr", "8f", 0.1524, 0.1281, 0.1519], ["Pt", "8f", 0.126, 0.3701, 0.5013], ["Ge", "4e", 0, 0.6046, 0.25]], "relaxed_in": "r²SCAN", "starting_structure": "a calculated one, made by putting other elements into a structure from the Materials Project or the Crystallography Open Database and relaxing it with the learned potential PET-OMat"}, "values": {"unscreened_plasma_energy_of_free_electrons_eV": 2.8, "least_unscreened_plasma_energy_over_polarisations_eV": 1.85, "polarisation_of_plasmon_and_onset": "in the direction in which the crystal conducts best", "lowest_plasmon_eV": 11.98, "interband_onset_eV": null, "reflectance_percent": {"450 nm": 46, "550 nm": 51, "633 nm": 54, "650 nm": 54}, "permittivity_at_633_nm": {"ε1": 2.2, "ε2": 16}, "interband_ε2": {"0.5 eV": 35, "0.75 eV": 28, "1 eV": 21, "1.25 eV": 17, "1.5 eV": 16, "2 eV": 15, "3 eV": 9.3, "5 eV": 7.5}, "colour_CIELAB": {"L*": 77, "a*": 1, "b*": 5, "C*": 6}, "sunlight_absorbed_by_an_opaque_piece_percent": 50, "daylight_through_a_10_nm_film_percent": 32, "width_of_hyperbolic_range_eV": 0.0, "absorption_of_a_small_sphere_in_water_um2_per_um3": {"400 to 700 nm": 20, "700 to 1350 nm": 4.8}, "mean_interband_ε2_from_800_to_2500_nm": 22}, "ground_state": {"method": "r²SCAN", "program": "dft", "energy_above_hull_meV_per_atom": 31, "magnetic_order": "none"}, "notes_on_the_results": {"notes": ["The free electrons' plasma energy is 2.80 eV (4.1 at 5° from c, 1.9 along b and 1.9 nearly perpendicular to the bc plane). The plasmon is given for light polarised in the direction in which the crystal conducts best. That polarisation's ε₁ first rises through zero at 3.46 eV, but with an ε₂ of 4.6 that is too damped to count as a plasmon. With such a loss a zero counts only if its width is under a fifth of its energy, and this one's width is 1.41 eV. The lowest zero that is sharp, or has little loss, is the plasmon at 11.98 eV.", "Up to 8 eV, the mean ε₂ of the transitions between bands has a local peak of 9.3 at 4.8 eV. For light polarised in the direction in which the crystal conducts best, the ε₂ of the transitions between bands is already over 1 at 0.3 eV, the lowest energy that is looked at, so no onset is given. A clear window, in which it stays under 1 just above the plasmon, is looked for only where the plasmon lies under 5 eV.", "At 633 nm, by axis, ε is −13 + 12i along c, 9.1 + 16i along b and 10 + 18i perpendicular to the bc plane. Depending on the polarisation, the reflectance runs from 45 to 70%, a contrast of 25 points.", "The absorption of a small sphere of it in water has no strong, clear peak between 0.5 and 5 eV, but rises to 68 μm² per μm³ by 5 eV. The sphere's plasmon needs ε₁ near −3.5 and a small ε₂.", "From 0.37 eV to 4.87 eV, ε₁ is negative for one polarisation and positive for another, and that is the widest of several such stretches. But to count as hyperbolic it has to be larger in size than ε₂ in both, and no such range is 0.05 eV wide. Within that stretch it comes nearest at 1.80 eV, where ε is −15 + 16i along c and 13 + 14i along b.", "The remaining notes are on the crystal's structure and ground state.", "Another structure of this formula, one built by analogy with a form of Ca₂Pd₂Ge, in space group Fdd2, lies 13 meV per atom below the crystal."]}, "run_times": {"this_property": ["r²SCAN single point with independent-particle optics (10 atoms, 288 k-points, 144-point k-mesh for the optics, 177 bands, k·p interpolation between the k-points): 80 s on 16 vCPUs (AMD EPYC)."]}}